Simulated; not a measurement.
{"formula": "BaMg3Pt", "space_group": "Pm-3m", "property": "plasma frequency and Fermi velocity", "method": {"name": "r²SCAN", "program": "The DFT code and BoltzTraP2 26.3.1", "known_error": "In our tests on 28 metals, its plasma frequencies missed the measured ones by 13% in the median and were mostly too high, most of all in the magnets Fe and FeSn, at 1.7 and 2.6 times the measured."}, "notes": ["BoltzTraP2 interpolated the bands from 910 irreducible k-points. The sums over the Fermi surface are at 300 K, without spin–orbit coupling. The plasma frequency is Drude's, unscreened. All electrons are taken to have one mean free path λ, which isn't calculated. Correlations that make electrons heavier are left out.", "These are the figures of the magnetic order that is given, and can change much with that order.", "The remaining notes are on the crystal's structure and ground state.", "r²SCAN can give a metal moments that are too large, or that the real one lacks, and can choose the wrong order."], "structure": {"cell": {"a": 5.151}, "sites": [["Ba", "1a", 0, 0, 0], ["Mg", "3c", 0, 0.5, 0.5], ["Pt", "1b", 0.5, 0.5, 0.5]], "relaxed_in": "r²SCAN", "starting_structure": "a calculated one from the Alexandria database"}, "values": {"plasma_frequency_eV": 3.32, "rms_fermi_velocity_1e5_m_per_s": 5.05, "resistivity_times_mean_free_path_1e-16_ohm_m2": 25.7, "spin_polarisation_of_current_percent": 16}, "ground_state": {"method": "r²SCAN", "program": "dft", "energy_above_hull_meV_per_atom": 33, "magnetic_order": "ferromagnetic"}, "notes_on_the_results": {"notes": ["The mean plasma frequency is 2.53 eV for the majority spin and 2.15 eV for the minority spin, which add in squares. In these sums the two spins have 0.33 and 0.12 states per eV and atom, with root-mean-square velocities of 4.48 and 6.41 × 10⁵ m/s. With one relaxation time, the current's spin polarisation is 16%, in favour of the majority spin."]}, "run_times": {"this_property": ["r²SCAN single point with band energies, 2 runs (5 atoms, 686 k-points, spin-polarised): 19 s (bands at 35 k-points) and 22 s (bands at 70 k-points) on 4 vCPUs (AMD EPYC).", "r²SCAN single point with band energies, 7 runs (5 atoms, 686 k-points, spin-polarised): from 11 s (bands at 320 k-points) to 16 s (bands at 910 k-points) on 16 vCPUs (AMD EPYC), summing to 97 s.", "BoltzTraP2, band interpolation and Boltzmann transport, 5 runs (5 atoms, 10 bands): from 11 s (35 irreducible k-points) to 29 s (910 irreducible k-points) on 4 vCPUs (AMD EPYC), summing to 1.7 min.", "Together these used 35 vCPU-minutes."]}}